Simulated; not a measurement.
{"formula": "CuH", "space_group": "P6_3mc", "property": "the elastic constants, and the bulk, shear and Young's moduli", "method": {"name": "small strains, starting from the crystal as relaxed in SCAN", "program": "VASP 6.6.1", "run_in": "SCAN", "as_run": ["VASP strained the relaxed crystal, in SCAN."], "in_general": "The cell is strained slightly along each independent direction, its atoms are relaxed, and the elastic constants are read from the stresses, in the ground state's own method and magnetic order. The moduli are Hill's means for a dense polycrystal at 0 K. They say how a perfect crystal gives at first, and nothing of when it yields or breaks. Our DFT code, VASP or ABINIT gives the forces and stresses, and our own scripts fit the constants to them. Outside our DFT code they also relax the atoms, and they correct VASP's stress for its cutoff."}, "notes": ["VASP strained the relaxed crystal, in SCAN."], "structure": {"cell": {"a": 2.819, "c": 4.517}, "sites": [["Cu", "2b", "1/3", "2/3", 0], ["H", "2b", "1/3", "2/3", 0.3799]], "relaxed_in": "SCAN", "starting_structure": "a measured one from the Crystallography Open Database"}, "values": {"bulk_modulus_in_GPa": 121, "shear_modulus_in_GPa": 38, "Young's_modulus_in_GPa": 103}, "notes_on_the_results": {"notes": ["Elastic constants in GPa (atoms relaxed under strains of about 1%, x along a and y in the plane of a and b): C₁₁ = 173, C₁₂ = 97.9, C₁₃ = 94.2, C₃₃ = 168, C₄₄ = 38.1.", "A polycrystal, by Hill's mean: bulk modulus 121 GPa, shear modulus 37.9 GPa, Young's modulus 103 GPa, Poisson's ratio 0.36."]}, "run_times": {"this_calculation": ["The learned potential PET-OMat, finite-difference Hessian to precondition DFT's relaxation, 4 runs (4 atoms): 6 s each on 4 vCPUs (Intel Xeon), summing to 24 s.", "VASP, SCAN relaxation in a fixed cell for the elastic constants, 2 runs (4 atoms, 2,025 k-points): 1.9 min (2 steps) and 2.5 min (3 steps) on 4 vCPUs (AMD EPYC).", "VASP, SCAN relaxation in a fixed cell for the elastic constants, 2 runs (4 atoms, 2,025 k-points): 3.6 min (4 steps) and 6.7 min (5 steps) on 16 vCPUs.", "Together these used 3.1 vCPU-hours."]}}